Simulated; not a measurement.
{"series": "The resistance of the Σ31 (7-32)[11-2] symmetric tilt boundary in cubic conductors", "what_changes": "the conductor, and with it any crystal structure and the boundary's lowest form, such as which element lies on its plane", "about": "These values are gathered from the members' own records, and the series may have further members that aren't given here. A pair of members is compared in the methods that have both. The methods disagree on it if two put it in opposite orders, each by more than any stated margin, and it's otherwise too close to tell if one is within that margin. Signs are counted likewise. A percentage is null where the mean size is within the margin. Agreement between methods doesn't show that they're right.", "quantities": [{"quantity": "the specific resistance at 300 K, in fΩ m²", "methods_and_checks": [{"for": ["Cu (fcc)", "Al (fcc)", "Mo (bcc)", "Nb (bcc)", "Rh (fcc)"], "about": "Landauer transmission from plane-wave DFT, in r²SCAN, PBEsol and LAK (the meta-GGA of Lebeda, Aschebrock and Kümmel), across one flat, ordered boundary that r²SCAN relaxed from potentials' proposals. The resistance leaves out the perfect crystals' ballistic one. This method missed its lab check. As a share of what measured polycrystals show for each boundary crossed, which is itself uncertain by up to twofold, the median resistance of clean coincidence boundaries was about 90% in Al, 20% in Cu and 20% in Ni. Against less certain measurements it was about 50% in Au and 80% in Mo. Aluminium's coherent twin resisted 9 times as much as in its one measurement, in each of two programs. Earlier studies by this method missed too, as real boundaries in bulk metals resisted more than the calculated ones."}, {"for": ["CoAl (CsCl type)"], "about": "The resistance leaves out the perfect crystals' ballistic one. We found no usable measurement of the resistance of a boundary or fault in such a compound. On elemental metals' clean boundaries this method missed its lab check, as in earlier studies, since real polycrystals resisted up to several times as much."}, {"for": ["Ir (fcc)", "Ta (bcc)", "W (bcc)"], "about": "Landauer transmission from plane-wave DFT, in r²SCAN, PBEsol, LAK (the meta-GGA of Lebeda, Aschebrock and Kümmel) and PBEsol+SOC (with spin–orbit coupling), across one flat, ordered boundary that r²SCAN relaxed from potentials' proposals. The resistance leaves out the perfect crystals' ballistic one. This method missed its lab check. As a share of what measured polycrystals show for each boundary crossed, which is itself uncertain by up to twofold, the median resistance of clean coincidence boundaries was about 90% in Al, 20% in Cu and 20% in Ni. Against less certain measurements it was about 50% in Au and 80% in Mo. Aluminium's coherent twin resisted 9 times as much as in its one measurement, in each of two programs. Earlier studies by this method missed too, as real boundaries in bulk metals resisted more than the calculated ones."}, {"for": ["IrAl (CsCl type)"], "about": "Landauer transmission from plane-wave DFT, in r²SCAN, PBEsol, LAK (the meta-GGA of Lebeda, Aschebrock and Kümmel) and PBEsol+SOC (with spin–orbit coupling), across one flat, ordered boundary that r²SCAN relaxed from potentials' proposals. The resistance leaves out the perfect crystals' ballistic one. We found no usable measurement of the resistance of a boundary or fault in such a compound. On elemental metals' clean boundaries this method missed its lab check, as in earlier studies, since real polycrystals resisted up to several times as much."}, {"for": ["NiAl (CsCl type)", "RhAl (CsCl type)", "RuAl (CsCl type)", "TiN (rock salt)"], "about": "Landauer transmission from plane-wave DFT, in r²SCAN, PBEsol and LAK (the meta-GGA of Lebeda, Aschebrock and Kümmel), across one flat, ordered boundary that r²SCAN relaxed from potentials' proposals. The resistance leaves out the perfect crystals' ballistic one. We found no usable measurement of the resistance of a boundary or fault in such a compound. On elemental metals' clean boundaries this method missed its lab check, as in earlier studies, since real polycrystals resisted up to several times as much."}, {"for": ["V (bcc)"], "about": "The resistance leaves out the perfect crystals' ballistic one. This method missed its lab check. As a share of what measured polycrystals show for each boundary crossed, which is itself uncertain by up to twofold, the median resistance of clean coincidence boundaries was about 90% in Al, 20% in Cu and 20% in Ni. Against less certain measurements it was about 50% in Au and 80% in Mo. Aluminium's coherent twin resisted 9 times as much as in its one measurement, in each of two programs. Earlier studies by this method missed too, as real boundaries in bulk metals resisted more than the calculated ones."}], "members": [{"member": "Cu (fcc)", "note": "Few or none of the search's random starts led straight to this form, so a lower one may well exist.", "r²SCAN": 0.0937, "PBEsol": 0.0933, "LAK": 0.0968}, {"member": "Al (fcc)", "r²SCAN": 0.302, "PBEsol": 0.268, "LAK": 0.312}, {"member": "CoAl (CsCl type)"}, {"member": "Ir (fcc)", "note": "In the transmission's longer slab r²SCAN leaves a force of 0.11 eV/Å on a relaxed atom.", "r²SCAN": 0.501, "PBEsol": 0.491, "LAK": 0.525, "PBEsol+SOC": 0.539}, {"member": "IrAl (CsCl type)", "note": "In the transmission's longer slab r²SCAN leaves a force of 0.22 eV/Å on a relaxed atom.", "r²SCAN": 7.95, "PBEsol": 6.98, "LAK": 9.63, "PBEsol+SOC": 7.94}, {"member": "Mo (bcc)", "r²SCAN": 0.948, "PBEsol": 0.913, "LAK": 0.991}, {"member": "Nb (bcc)", "r²SCAN": 0.53, "PBEsol": 0.513, "LAK": 0.552}, {"member": "NiAl (CsCl type)", "note": "Few or none of the search's random starts led straight to this form, so a lower one may well exist.", "r²SCAN": 0.534, "PBEsol": 0.508, "LAK": 0.576}, {"member": "Rh (fcc)", "r²SCAN": 0.331, "PBEsol": 0.338, "LAK": 0.324}, {"member": "RhAl (CsCl type)", "note": "In the transmission's longer slab r²SCAN leaves a force of 0.11 eV/Å on a relaxed atom.", "r²SCAN": 3.67, "PBEsol": 3.51, "LAK": 3.97}, {"member": "RuAl (CsCl type)", "note": "In the transmission's longer slab r²SCAN leaves a force of 0.11 eV/Å on a relaxed atom.", "r²SCAN": 0.808, "PBEsol": 0.774, "LAK": 0.863}, {"member": "Ta (bcc)", "r²SCAN": 0.643, "PBEsol": 0.597, "LAK": 0.715, "PBEsol+SOC": 0.615}, {"member": "TiN (rock salt)", "note": "In the transmission's longer slab r²SCAN leaves a force of 0.13 eV/Å on a relaxed atom.", "r²SCAN": 1.68, "PBEsol": 1.63, "LAK": 1.71}, {"member": "V (bcc)"}, {"member": "W (bcc)", "note": "In the transmission's longer slab r²SCAN leaves a force of 0.10 eV/Å on a relaxed atom.", "r²SCAN": 1.49, "PBEsol": 1.37, "LAK": 1.73, "PBEsol+SOC": 1.58}]}]}